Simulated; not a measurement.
{"formula": "AgAuTe4", "space_group": "P2/c", "property": "the elastic constants, and the bulk, shear and Young's moduli", "method": {"name": "small strains, starting from the crystal as relaxed in BLYP", "program": "our DFT code", "run_in": "BLYP", "as_run": ["Our DFT code strained the relaxed crystal, in BLYP."], "by_quantity": ["bulk modulus: BLYP, Hill's mean"], "in_general": "The cell is strained slightly along each independent direction, its atoms are relaxed, and the elastic constants are read from the stresses, in the ground state's own method and magnetic order. The moduli are Hill's means for a dense polycrystal at 0 K. They say how a perfect crystal gives at first, and nothing of when it yields or breaks. Our DFT code, VASP or ABINIT gives the forces and stresses, and our own scripts fit the constants to them. Outside our DFT code they also relax the atoms, and they correct VASP's stress for its cutoff."}, "notes": ["Our DFT code strained the relaxed crystal, in BLYP."], "caution": "Some of these results are doubtful; see the notes after them.", "values": {"bulk_modulus_in_GPa": 17, "shear_modulus_in_GPa": 10, "Young's_modulus_in_GPa": 26}, "structure": {"cell": {"a": 9.336, "b": 5.043, "c": 10.512, "beta": 123.93}, "sites": [["Ag", "2e", 0, 0.0271, 0.25], ["Au", "2b", 0.5, 0.5, 0], ["Te", "4g", 0.2073, 0.4388, 0.2074], ["Te", "4g", 0.3031, 0.1342, 0.038]], "relaxed_in": "BLYP", "starting_structure": "a measured one from the Crystallography Open Database"}, "notes_on_the_results": {"notes": ["Elastic constants in GPa (atoms relaxed under strains of about 2%, x along a and y in the plane of a and b): C₁₁ = 39.6, C₁₂ = 10.5, C₁₃ = 15.0, C₂₂ = 14.3, C₂₃ = 12.3, C₃₃ = 47.9, C₄₄ = 9.8, C₅₅ = 16.5, C₆₆ = 10.3, C₁₅ = −1.9, C₂₅ = −1.4, C₃₅ = 1.3, C₄₆ = −0.5.", "A polycrystal, by Hill's mean: bulk modulus 16.7 GPa, shear modulus 10.4 GPa, Young's modulus 25.9 GPa, Poisson's ratio 0.24. The crystal is so anisotropic that the mean is only a rough guide, since Reuss's and Voigt's bounds put the bulk modulus between 13.7 and 19.7 GPa.", "A strain moves atoms by up to 0.06 Å, so a constant may depend on the strain's size."]}, "run_times": {"this_calculation": ["Our DFT code, BLYP relaxation in a fixed cell for the elastic constants, 9 runs (12 atoms, 637 k-points): from 24 s (1 step) to 10 min (7 steps) on 16 vCPUs, summing to 35 min.", "Our DFT code, BLYP single point for the elastic constants (12 atoms, 637 k-points): 23 s on 16 vCPUs (AMD EPYC).", "Together these used 9.5 vCPU-hours."]}}